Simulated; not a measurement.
{"formula": "Fr2NpO3", "space_group": "Cmc2_1", "property": "relaxed structure and formation energy", "method": {"name": "r²SCAN+U (U = 1 eV on Np)", "program": "dft", "known_error": "On 18 oxides and halides of Np and Pu in our tests, each left out of the fit of its elements' energies, it missed measured formation enthalpies by 0.04 eV per atom on average, but, partly against estimated enthalpies, it put some halides 0.05 to 0.27 too low."}, "notes": ["DFT took every step of the relaxation. No distortion of lower symmetry was looked for, except any that an order of spins or orbitals brings, so the crystal may be unstable against one.", "The values with spin–orbit coupling rest on a further run, with no atom moved and the spins started along c. All the others leave it out.", "The hull is built from a list of measured and predicted phases of these elements, in the same method. Most of those were relaxed by a learned potential and then loosely by DFT, which in a few left the potential's cell as it was.", "The energies of the metals with a U, and of O₂, F₂ and Cl₂, each have a shift that is fitted to measured formation enthalpies.", "A label such as O1 counts that element's sites, in the structure's order.", "The formation energy is relative to bcc Fr (a calculated form, as the solid has never been made), Np's fitted energy and O₂'s fitted energy.", "Our list of phases has no other structure of this formula, so none was compared.", "Nearly all the compounds of Fr from which the hull is built are copies of like elements' compounds, so a missing competing phase is likelier than usual.", "The moments on neptunium are the spins alone, without the orbital moment, which opposes the spin and is usually as large or larger. The real moments on neptunium, and their order, may be quite different, or they may vanish.", "Francium and neptunium have no stable isotopes, so this crystal is radioactive.", "The formation energy isn't corrected for spin–orbit coupling.", "In our tests on NpO₂ and PuO₂, the gap in r²SCAN+U was 0.9 to 1.4 eV too narrow (against the measured gaps in McCleskey et al., J. Appl. Phys. 113, 013515, 2013).", "With spin–orbit coupling a gap in r²SCAN+U is usually too narrow, so it needn't be nearer the real one than the gap without.", "r²SCAN+U can choose the wrong magnetic order, or give one to a crystal that really has none."], "caution": "Some of these results are doubtful; see the notes after them.", "structure": {"cell": {"a": 11.853, "b": 7.819, "c": 6.519}, "sites": [["Fr", "8b", 0.1642, 0.1413, 0], ["Np", "4a", 0, 0.4153, 0.4726], ["O", "4a", 0, 0.1565, 0.4299], ["O", "8b", 0.1167, 0.4896, 0.7292]], "relaxed_in": "r²SCAN+U (U = 1 eV on Np)", "before_relaxation": {"source": "a guess, made by putting other elements into another crystal's structure, with its cell estimated from like compounds, by learned potentials and a fit to DFT's volumes", "space_group": "Cmc2_1", "cell": {"a": 11.858, "b": 7.825, "c": 6.578}, "sites": [["Fr", "8b", 0.1635, 0.1383, 0], ["Np", "4a", 0, 0.4165, 0.4631], ["O", "4a", 0, 0.1546, 0.4158], ["O", "8b", 0.1193, 0.4889, 0.7215]]}}, "values": {"formation_energy_eV_per_atom": -2.446, "energy_above_hull_meV_per_atom": 0, "band_gap_eV": 1.4, "gap_is_direct": false, "least_direct_gap_eV": 1.54, "density_g_per_cm3": 8.04, "volume_Å3_per_atom": 25.18, "magnetic_order": "ferromagnetic", "kind_of_order_is_decided_in_this_method": false, "net_moment_μB_per_formula_unit": 3.0, "band_gap_with_spin_orbit_eV": 1.29, "dimensions_of_bonding": 3, "is_polar": true, "nearest_neighbours_Å": {"Np–O": 2.04, "Fr–O": 3.07}, "neighbours": {"Fr": "6 O at 3.07 to 3.41 Å", "Np": "5 O (1 at 2.04, 2 at 2.23 and 2 at 2.25 Å) [NpO₅ square pyramid]", "O1": "1 Np at 2.04 Å and 4 Fr (2 at 3.07 and 2 at 3.41 Å)", "O2": "2 Np at 2.23 and 2.25 Å (104° apart) and 4 Fr at 3.17 to 3.36 Å"}, "shortest_distances_of_other_pairs_Å": {"Np–Np": 3.52, "Fr–Fr": 3.89, "Fr–Np": 3.98}, "lowest_mixture_of_other_formulas": [{"formula": "Fr2NpO4", "space_group": "I4/mmm", "share_of_atoms": 0.583, "formation_energy_eV_per_atom": -2.589, "structure_is_by_analogy": true}, {"formula": "NpO2", "space_group": "Fm-3m", "share_of_atoms": 0.25, "formation_energy_eV_per_atom": -3.662, "structure_is_from": "the Materials Project"}, {"formula": "Fr", "share_of_atoms": 0.167}], "energy_above_that_mixture_meV_per_atom": -20}, "notes_on_the_results": {"notes": ["Another state ties with parallel spins, which are shown by convention.", "Through its 5 O, Np shares edges with 2 Np. That count leaves out Fr.", "The relaxed crystal is itself among the listed phases, one built by analogy with a form of Cs₂NpO₃.", "The magnetic order is undecided, since the lowest states are too close to rank with confidence.", "The gap depends on the order: in r²SCAN+U and on the same k-points, another state, with opposed spins and no net moment, has a gap that is 0.08 eV wider.", "An order of the f orbitals strains the crystal by up to 0.7% and shifts atoms by up to 0.06 Å, which is averaged out in the structure that is given.", "Occupations of the f shells' natural orbitals, out of 1 for each spin, with U = 1 eV on Np: Np, majority 0.99, 0.98, 0.93, 0.14, 0.12, 0.10, 0.07 and minority 0.10, 0.08, 0.07, 0.06 × 2, 0.05, 0.01. These 5f orbitals are found without spin–orbit coupling, which would mix them, so the real states are combinations of them.", "The electrons with a U may settle in several states, and this is the lowest that a search found in this cell. The orbitals with a U have less symmetry than the starting structure, and the atoms were free to follow.", "The band gap runs from the top of the valence bands at the zone-boundary point k = (0.5, 0.5, 0) in the majority spin to the bottom of the conduction bands at Γ in the other. The least direct gap within one spin lies at the zone-boundary point k = (0.5, 0.5, 0). Here k is in the reciprocal axes of the conventional cell."]}, "run_times": {"relaxation_and_ground_state": ["r²SCAN+U single point, 20 runs: from 14 s (12 atoms, 3×3×3 k-mesh, light settings) to 2.8 min (12 atoms, 36 k-points, spin-polarised) on 4 vCPUs, summing to 20 min.", "r²SCAN+U single point, 6 runs (spin-polarised): from 27 s (24 atoms, 12 k-points, light settings) to 3.0 min (24 atoms, 72 k-points) on 16 vCPUs, summing to 7.3 min.", "r²SCAN+U search for the lowest filling of the orbitals, 3 runs (12 atoms, 8 k-points, spin-polarised, light settings): 20 s to 3.5 min each on 4 vCPUs, summing to 4.3 min.", "r²SCAN+U relaxation, 5 runs (12 atoms, spin-polarised): from 50 s (36 k-points, 4 steps) to 4.7 min (150 k-points, 2 steps) on 16 vCPUs, summing to 16 min.", "r²SCAN+U single point with band energies, 2 runs (12 atoms, 144 k-points, spin-polarised): 59 s (bands at 86 k-points) and 2.8 min (bands at 47 k-points) on 16 vCPUs.", "r²SCAN+U single point with band energies (12 atoms, 3×3×3 k-mesh, bands at 19 k-points, spin-polarised): 2.1 min on 4 vCPUs (Intel Xeon).", "r²SCAN+U+SOC single point with band energies, 2 runs (12 atoms, 3×3×3 k-mesh): 3.7 min (bands at 19 k-points) and 18 min (with a search for the band edges over many further k-points) on 16 vCPUs (Intel Xeon).", "Together these used 15 vCPU-hours."]}}